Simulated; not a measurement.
{"formula": "Np3ZrP4", "space_group": "Cmmm", "property": "relaxed structure and formation energy", "method": {"name": "r²SCAN", "program": "dft", "known_error": "On compounds of Pa to Cm in our tests, with or without rVV10, it missed over 50 measured formation enthalpies by 0.07 to 0.08 eV per atom and 147 volumes by 2.2% on average."}, "notes": ["A learned potential took the relaxation's first steps, and DFT finished it. No distortion of lower symmetry was looked for, except any that an order of spins or orbitals brings, so the crystal may be unstable against one.", "The values with spin–orbit coupling rest on a further run, with no atom moved and the spins started along c. All the others leave it out. With Pa to Cm we haven't tested the coupling's effect on the formation energy against measurement, and it can differ much between functionals and between programs.", "The hull is built from a list of measured and predicted phases of these elements, in the same method. Most of those were relaxed by a learned potential and then loosely by DFT, which in a few left the potential's cell as it was.", "In our tests the cohesive energies of 22 transition metals missed by 0.4 eV per atom on average, and a compound carries its elements' errors in proportion.", "In our tests the cohesive energies of Th to Cm missed by up to 1 eV per atom.", "The states at the Fermi level are averaged over about 0.1 eV.", "A label such as Np1 counts that element's sites, in the structure's order.", "Our list of phases has no other structure of this formula, so none was compared.", "A partly filled 5f shell has several states in r²SCAN, and a calculation can end in one that is up to 0.1 eV per atom above the lowest, with another gap and another ranking of the magnetic orders. In our tests, r²SCAN's volumes for metals with moments on uranium, plutonium or americium ran from 6% too small to 15% too large.", "The moments on neptunium are the spins alone, without the orbital moment, which opposes the spin and is usually as large or larger. The real moments on neptunium, and their order, may be quite different, and in many such metals they vanish.", "Neptunium has no stable isotope, so this crystal is radioactive.", "DFT can miss strong correlation in the 5f bands of neptunium, so the real states at the Fermi level may be quite different.", "r²SCAN can give a metal moments that are too large, or that the real one lacks, and can choose the wrong order."], "caution": "Some of these results are doubtful; see the notes after them.", "values": {"formation_energy_eV_per_atom": -1.554, "energy_above_hull_meV_per_atom": 0, "cohesive_energy_eV_per_atom": 5.59, "band_gap_eV": 0.0, "states_at_fermi_level_per_eV_per_atom": 0.51, "unenhanced_sommerfeld_coefficient_mJ_per_K2_per_mol_of_atoms": 1.21, "density_g_per_cm3": 8.63, "volume_Å3_per_atom": 22.28, "magnetic_order": "ferromagnetic", "kind_of_order_is_decided_in_this_method": false, "net_moment_μB_per_formula_unit": 11.49, "formation_energy_with_spin_orbit_eV_per_atom": -1.523, "band_gap_with_spin_orbit_eV": 0.0, "states_at_fermi_level_with_spin_orbit_per_eV_per_atom": 0.51, "dimensions_of_bonding": 3, "is_polar": false, "nearest_neighbours_Å": {"Zr–P": 2.72, "Np–P": 2.81}, "neighbours": {"Np1": "6 P (2 at 2.89 and 4 at 2.90 Å) [NpP₆ octahedron, angles 87 to 93°]", "Np2": "6 P (2 at 2.81 and 4 at 2.82 Å) [NpP₆ octahedron, angles 87 to 93°]", "Zr": "6 P (2 at 2.72 and 4 at 2.74 Å) [ZrP₆ octahedron, angles 86 to 94°]", "P1": "2 Zr at 2.74 Å and 4 Np (2 at 2.81 and 2 at 2.90 Å)", "P2": "1 Zr at 2.72 Å and 5 Np (4 at 2.82 and 1 at 2.89 Å)"}, "shortest_distances_of_other_pairs_Å": {"Np–Np": 3.98, "Np–Zr": 3.98, "Zr–Zr": 3.99}, "lowest_mixture_of_other_formulas": [{"formula": "Np2ZrP3", "space_group": "Fddd", "share_of_atoms": 0.75, "formation_energy_eV_per_atom": -1.556, "structure_is_from": "Alexandria"}, {"formula": "NpP", "space_group": "Fm-3m", "share_of_atoms": 0.25, "formation_energy_eV_per_atom": -1.476, "structure_is_from": "the Materials Project"}], "energy_above_that_mixture_meV_per_atom": -18}, "structure": {"cell": {"a": 7.957, "b": 11.228, "c": 3.989}, "sites": [["Np", "2a", 0, 0, 0], ["Np", "4f", 0.25, 0.25, 0.5], ["Zr", "2b", 0.5, 0, 0], ["P", "4h", 0.2648, 0, 0.5], ["P", "4i", 0, 0.2574, 0]], "relaxed_in": "r²SCAN", "before_relaxation": {"source": "a calculated one from the Alexandria database", "left_out_as_compressed": true, "compared_with": "the relaxed cell, which is over 3% larger"}}, "notes_on_the_results": {"notes": ["Through its 6 P, Np1 shares edges with 10 Np and 2 Zr, and corners with 6 Zr. Through its 6 P, Np2 shares edges with 8 Np and 4 Zr, and corners with 6 Np (Np–P–Np 175 to 177°). Through its 6 P, Zr shares edges with 10 Np and 2 Zr, and corners with 6 Np.", "The formation energy is relative to α-Np, ω-Zr (lower in r²SCAN than its usual form) and black P (measured enthalpies usually start from red P or else from white P, which lies higher).", "The relaxed crystal is itself among the listed phases, one from Alexandria.", "The magnetic order is undecided, since an order that lay near or below parallel spins in rougher runs has no final run on this structure.", "Relaxing the crystal in its magnetic order failed or led to another order, so its structure is not its own minimum.", "A distortion to a lower symmetry strains the crystal by up to 0.4%, which is averaged out in the structure that is given."]}, "run_times": {"relaxation_and_ground_state": ["The learned potential PET-OMat, first guess at the structure, which DFT may not use (8 atoms): 13 s on 4 vCPUs (AMD EPYC).", "r²SCAN single point, 6 runs (8 atoms, spin-polarised): from 24 s (54 k-points) to 69 s (250 k-points, light settings) on 4 vCPUs (AMD EPYC), summing to 4.7 min.", "r²SCAN single point, 16 runs (spin-polarised): from 23 s (8 atoms, 225 k-points, light settings) to 14 min (16 atoms, 300 k-points) on 16 vCPUs (AMD EPYC), summing to 34 min.", "r²SCAN relaxation, 2 runs (spin-polarised): 59 s (8 atoms, 240 k-points, 8 steps) and 15 min (16 atoms, 5×5×5 k-mesh, 7 steps) on 16 vCPUs (AMD EPYC).", "r²SCAN relaxation, 7 runs (16 atoms, spin-polarised): from 10 min (5×5×5 k-mesh, 8 steps) to 62 min (300 k-points, 4 steps) on 32 vCPUs (AMD EPYC), summing to 2.8 h.", "r²SCAN relaxation, with its SCF unconverged, 8 runs (16 atoms, spin-polarised): from 60 s (5×5×5 k-mesh) to 7.5 min (300 k-points) on 16 vCPUs (AMD EPYC), summing to 22 min.", "r²SCAN single point with band energies (8 atoms, 540 k-points, bands at 320 k-points, spin-polarised): 3.3 min on 16 vCPUs (AMD EPYC).", "r²SCAN single point with density of states (8 atoms, 135 k-points, 1,080-point k-mesh for the density of states, spin-polarised): 67 s on 16 vCPUs (AMD EPYC).", "r²SCAN+SOC single point with density of states (8 atoms, 135 k-points, 1,080-point k-mesh for the density of states): 5.3 min on 16 vCPUs (AMD EPYC).", "Together these used 111 vCPU-hours."]}}